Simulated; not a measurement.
{"material": "perovskite SrTiO₃ with 1 Zr for Ti in 4 formula units, as a (001) film at −3% biaxial strain", "wanted": "its permittivity, soft modes and gap, as a capacitor's dielectric", "series": ["perovskite SrTiO₃ with 1 Zr for Ti in 4 formula units, as a (001) film under biaxial strain: the strain changes", "perovskite SrTiO₃ with 1 M for Ti in 4 formula units, as a (001) film at −3% biaxial strain: M changes"], "method": "Plane-wave PAW DFT in VASP 6.6.1 (a patched build, r10), at 0 K and without spin, in a neutral periodic cell, Sr₄Ti₃ZrO₁₂. It has a cutoff of 600 eV, mostly the GW potentials, a correction for Pulay stress, and 16 k-points, moved a quarter of a step off Γ. The learned potential PET-MAD searched for distortions from 33 shaken starts, and PBEsol relaxed its lowest minimum. Each functional relaxed the atoms and the lattice itself, and went on downhill wherever a vibration at Γ was unstable, alone or with a strain, whose stiffness was taken from the learned potential. So only distortions with this cell's period were tried. The film is a bulk cell with no surfaces, which can stretch and shear out of its plane. Its strain is counted from the stress-free cell's lattice in the same functional, made cubic at its own volume, and is positive in tension. Force constants are by central differences: along all 57 directions in PBEsol, and along the soft and polar ones (12 in r²SCAN+rVV10 and 12 in the LDA) in the others, with PBEsol's between the rest. Optical permittivities and Born charges are by perturbation theory, which VASP doesn't have for meta-GGAs. So each permittivity that is labelled r²SCAN+rVV10 has that functional's structure and forces, but PBEsol's optical part and Born charges on that structure. For fields of 1 MV/cm, the atoms are relaxed at fixed strain under the field's forces on their zero-field Born charges, with the symmetry that the field leaves. Gaps are on a finer mesh through Γ. A hybrid's is for the r²SCAN+rVV10 structure, as PBEsol's gap there plus the hybrid's change from it on a coarse mesh. The dielectric-dependent hybrid is PBE0 with its share of exact exchange set to 1 over PBEsol's mean optical permittivity there.", "definitions": "Permittivities are relative and at fixed strain, for one domain with classical ions at 0 K, and have no part from moving walls, hopping defects or carriers. a, b and c are the conventional axes of the ideal perovskite structure, as this cell deforms them. Where it shears them, values along a, b and c are along the three perpendicular directions that lie nearest to them. A mean is a third of the trace. A numerical range is for every force constant being 0.1 eV/Å² stiffer or softer, and a permittivity is given as over a value where a direction that carries a dipole is too flat to resolve. The permittivity between two fields is the change in electric displacement over the change in field, each applied to the relaxed cell. An axis's soft mode is the lowest transverse vibration that gives at least a tenth of the ions' permittivity along it, or else the one that gives most. Where several give about a tenth, a slight change in the forces can change which that is. Even with no strain, a film's plane can split equal vibrations, and so their share. A negative frequency is an imaginary one. A polar distortion is one that allows a polarisation which the ions on their ideal sites wouldn't, and may be only a dopant's off-centring. Shifts are from the nearest ideal sites, less the anions' mean shift. Their polarisation has no part from the electrons, and includes that of the atoms that move around a dopant or vacancy, which isn't ferroelectricity. Space groups hold within 0.012 Å, and coordinations are Hoppe's effective ones. A cell's framework is the bonds of the cations on Ti's sites, up to 1.3 times each one's mean length. The cell counts as its phase while it keeps most of the ideal framework's bonds, gains few others, and keeps roughly its shape, so it may be tilted, distorted, or rebuilt around a dopant.", "known_errors": ["Against measurements, where the first method is judged by marks that were set beforehand. In these checks alone, a cell with any polar distortion counts as having a 1/ε of 0, since none of the measured crystals is ferroelectric.", "1/ε of titanates and KTaO₃ at room temperature, in r²SCAN+rVV10, PBEsol and the LDA: 5 values are off by a mean 46%, 61% and 32%, or with signs −43%, −61% and −12% (mark 20%). That misses. Scored again afterwards, with each polar cell's own permittivity: 5 values are off by a mean 36%, 42% and 32%, or with signs −33%, −41% and −12%.", "1/ε of rutile, titanates and BaZrO₃ under 50 K, in r²SCAN+rVV10, PBEsol and the LDA: 6 values are off by a mean 32%, 49% and 31%, or with signs −27%, −49% and −2.7% (mark 20%). That misses.", "1/ε between undoped oxides or their axes, in r²SCAN+rVV10, PBEsol and the LDA: 20 changes are off by 23%, 24% and 26% of their mean size (mark 50%); the sign is right in 20, 20 and 20 of 20 (mark 80%). That passes. Scored again afterwards, with each polar cell's own permittivity: 20 changes are off by 24%, 26% and 26% of their mean size; the sign is right in 20, 19 and 20 of 20.", "1/ε with doping or alloying, in rutile, perovskites and MgO, where Al in rutile has only a sign, in r²SCAN+rVV10, PBEsol and the LDA: 7 changes are off by 132%, 122% and 136% of their mean size (mark 50%); the sign is right in 8, 5 and 7 of 10 (mark 80%). That misses. Scored again afterwards, with each polar cell's own permittivity: 7 changes are off by 62%, 72% and 63% of their mean size; the sign is right in 8, 6 and 7 of 10.", "Whether a crystal, alloy or strained film is ferroelectric when cold, in r²SCAN+rVV10, PBEsol and the LDA: it's right in 17, 15 and 17 of 19 (mark 80%). That passes.", "Anatase's soft mode under strain, with no measurement on strained rutile, in r²SCAN+rVV10, PBEsol and the LDA: 3 changes are off by 113%, 121% and 62% of their mean size (mark 50%); the sign is right in 3, 3 and 3 of 3 (mark 100%). That misses.", "SrTiO₃'s permittivity between ±1 MV/cm at room temperature, from a fit that is probably extrapolated, and which of two directions in rutile a field lowers more, in r²SCAN+rVV10, PBEsol and the LDA: 1 value is off by 39%, 54% and 17%, or with signs 39%, 54% and 17% (mark 30%); the sign is right in 1, 1 and 1 of 1 (mark 100%). That misses.", "Undoped oxides' soft modes at room temperature, in r²SCAN+rVV10, PBEsol and the LDA: 11 values are off by a mean 17%, 27% and 15%, or with signs −14%, −27% and −9% (mark 15%). That misses.", "Lattice constants from rutile to RuO₂, IrO₂ and SnO₂, in r²SCAN+rVV10, PBEsol and the LDA: 6 changes are off by 10%, 17% and 16% of their mean size (mark 20%); the sign is right in 6, 6 and 6 of 6 (mark 100%). That passes.", "Undoped oxides' lattice constants at room temperature, in r²SCAN+rVV10, PBEsol and the LDA: 12 values are off by a mean 0.2%, 0.3% and 1.2%, or with signs −0.2%, −0.3% and −1.2% (mark 0.5%). That passes.", "Undoped oxides' optical permittivity, which for the first method is PBEsol's on its structure, in r²SCAN+rVV10, PBEsol and the LDA: 7 values are off by a mean 15%, 16% and 15%, or with signs 15%, 16% and 15% (mark 10%). That misses.", "Undoped oxides' gaps, mostly optical ones, in HSE06, the dielectric-dependent hybrid, r²SCAN+rVV10, PBEsol and the LDA: 18 values are off by a mean 8%, 6%, 29%, 42% and 40%, or with signs −2.6%, 3.0%, −29%, −42% and −40% (mark 10%); 11 changes are off by 38%, 20%, 38%, 48% and 43% of their mean size (mark 50%); the sign is right in 10, 11, 10, 9 and 10 of 11 (mark 80%). That passes.", "Undoped SrTiO₃ is slightly ferroelectric here in r²SCAN+rVV10 and PBEsol, but not in the LDA, so a change that undoes this can raise its permittivity. The real crystal isn't polar even when cold, because of its ions' quantum motion, which is left out here.", "A ferroelectric cell's permittivity is that of one frozen domain. So a dopant or strain that makes it more polar can lower it here, and yet raise it at room temperature, by bringing the Curie point nearer. No such permittivity has a check against measurements.", "A finer k-mesh moved a soft mode's force constant by up to 0.1 eV/Å² in rutile, anatase and SrTiO₃, which is about 3% of a permittivity of 100, and 30% of one of 1,000. Equivalent axes can differ by as much. Four cases were repeated whole on finer meshes, which moved their gaps by under 1%.", "In the first 63 repeats in Quantum ESPRESSO, with other potentials, PBEsol's 1/ε differed by a median 3%. Soft crystals differed more: KTaO₃'s permittivity was about 330 here and 2,500 there, and BaO's 109 and 75.", "A doped cell is one arrangement, and not an average over them. So the arrangement, and the cell's shape, can decide the sign of a change, and of a trend with the share.", "The learned potential slightly favours polar forms. Of the first 135 cells that were searched again from another seed, two ended lower, by 1 and 4 meV per formula unit. "], "doubts": ["Some of these results are doubtful; see the notes after them."], "static_permittivity_normal_to_the_film": {"r²SCAN+rVV10": 40.6, "PBEsol": 43.2, "LDA": 40.1}, "static_permittivity_along_a_b_c": {"r²SCAN+rVV10": [65.6, 65.6, 40.6], "PBEsol": [78.8, 78.8, 43.2], "LDA": [60.8, 60.8, 40.1]}, "mean_static_permittivity": {"r²SCAN+rVV10": 57.3, "PBEsol": 66.9, "LDA": 53.9}, "optical_permittivity_along_a_b_c": {"PBEsol on the r²SCAN+rVV10 structure": [5.74, 5.74, 5.34], "PBEsol": [5.74, 5.74, 5.34], "LDA": [5.77, 5.77, 5.42]}, "normal to the film": {"static_permittivity's_numerical_range": {"r²SCAN+rVV10": [39.8, 41.5], "PBEsol": [42.2, 44.2], "LDA": [39.3, 40.8]}, "permittivity_between_fields_of_±1_MV_per_cm": {"r²SCAN+rVV10": 40.8, "PBEsol": 42.8, "LDA": 40.2}, "polarisation_gained_in_each_field_uC_per_cm2": {"r²SCAN+rVV10": [3.38, 3.67], "PBEsol": [3.57, 3.83], "LDA": [3.38, 3.57]}, "energy_stored_in_each_field_J_per_cm3": {"r²SCAN+rVV10": [1.66, 1.85], "PBEsol": [1.75, 1.93], "LDA": [1.68, 1.8]}}, "soft_mode_along_a_b_c_per_cm": {"r²SCAN+rVV10": [146, 146, 161], "PBEsol": [135, 135, 152], "LDA": [146, 146, 161]}, "its_share_of_the_ions'_permittivity": {"r²SCAN+rVV10": [0.23, 0.23, 0.41], "PBEsol": [0.34, 0.34, 0.39], "LDA": [0.2, 0.2, 0.25]}, "the_cell's_lowest_and_highest_optical_vibration_per_cm": {"PBEsol": [87, 839]}, "gap_eV": {"r²SCAN+rVV10": 2.6, "PBEsol": 2.23, "LDA": 2.23, "HSE06": 3.75, "dielectric-dependent hybrid": 3.83}, "dielectric-dependent_hybrid's_share_of_exact_exchange": 0.178, "space_group": {"r²SCAN+rVV10": "P4, with a polar distortion", "PBEsol": "P4, with a polar distortion", "LDA": "P4, with a polar distortion"}, "a_b_c_A": {"r²SCAN+rVV10": [3.834, 3.834, 4.084], "PBEsol": [3.829, 3.829, 4.077], "LDA": [3.791, 3.791, 4.039]}, "angles_deg": {"r²SCAN+rVV10": [90.0, 90.0, 90.0], "PBEsol": [90.0, 90.0, 90.0], "LDA": [90.0, 90.0, 90.0]}, "volume_per_formula_unit_A3": {"r²SCAN+rVV10": 60.04, "PBEsol": 59.77, "LDA": 58.04}, "mean_polar_shift_of_Ti_along_a_b_c_A": {"r²SCAN+rVV10": [0.0, 0.0, 0.122], "PBEsol": [0.0, 0.0, 0.125], "LDA": [0.0, 0.0, 0.111]}, "polarisation_of_the_ions'_shifts_by_formal_charges_uC_per_cm2": {"r²SCAN+rVV10": 14.0, "PBEsol": 14.4, "LDA": 12.8}, "mean_angle_at_the_anions_that_join_octahedra_deg": {"r²SCAN+rVV10": 166.6, "PBEsol": 165.8, "LDA": 165.2}, "as_a_film": {"normal_along_a_b_c": [0.0, 0.0, 1.0], "mean_stress_in_the_plane_GPa": {"r²SCAN+rVV10": -7.9, "PBEsol": -7.2, "LDA": -8.0}, "energy_over_the_stress-free_cell_meV_per_formula_unit": {"r²SCAN+rVV10": 69.9, "PBEsol": 62.0, "LDA": 66.9}}, "what_explains_them_in_r²SCAN+rVV10": {"by_element": {"Sr": {"mean_bond_A": 2.69, "shortest_bond_A": 2.527, "coordination": 10.2, "largest_shift_A": 0.13, "mean_PBEsol_born_charge_along_a_b_c_e": [2.47, 2.47, 2.67]}, "Zr": {"mean_bond_A": 2.058, "shortest_bond_A": 2.039, "coordination": 5.9, "largest_shift_A": 0.04, "mean_PBEsol_born_charge_along_a_b_c_e": [6.51, 6.51, 6.17]}, "Ti": {"mean_bond_A": 1.926, "shortest_bond_A": 1.842, "coordination": 5.6, "largest_shift_A": 0.18, "mean_PBEsol_born_charge_along_a_b_c_e": [6.96, 6.96, 5.6]}, "O": {"largest_shift_A": 0.46, "mean_PBEsol_born_charge_along_a_b_c_e": [-3.11, -3.11, -2.8]}}, "framework's_bonds": {"ideal": 24, "lost": 0, "new": 0}, "valence_edge": {"over_the_mean_potential_at_the_oxygen_cores_eV": 121.99, "elements'_shares": {"O": 0.97}}, "conduction_edge": {"over_the_mean_potential_at_the_oxygen_cores_eV": 124.59, "elements'_shares": {"Ti": 0.96}}}, "changes": {"from": "perovskite SrTiO₃ with 1 Zr for Ti in 4 formula units, as a (001) film at 0% biaxial strain", "1000 over the static permittivity normal to the film": {"r²SCAN+rVV10": 4.3, "PBEsol": 3.5, "LDA": 8.0, "methods_agree_on_the_sign": "yes"}, "1000 over the mean static permittivity": {"r²SCAN+rVV10": 4.6, "PBEsol": 0.9, "LDA": 8.1, "methods_agree_on_the_sign": "yes"}, "the permittivity between fields of ±1 MV/cm normal to the film": {"r²SCAN+rVV10": -10.6, "PBEsol": -9.3, "LDA": -29.7, "methods_agree_on_the_sign": "yes"}, "the gap, in eV": {"r²SCAN+rVV10": -0.11, "PBEsol": -0.16, "LDA": -0.01, "HSE06": -0.09, "dielectric-dependent hybrid": -0.12, "methods_agree_on_the_sign": "too close to tell"}}, "r²SCAN+rVV10_structure": {"cell_A": [[3.834, 3.834, 0.0], [3.834, -3.834, 0.0], [0.0, 0.0, -8.167]], "fractional_positions": {"Sr": "0.0000 0.0000 0.4877; 0.0000 0.0000 0.0060; 0.5000 0.5000 0.4877; 0.5000 0.5000 0.0060", "Zr": "0.0000 0.5000 0.7487", "Ti": "0.0000 0.5000 0.2488; 0.5000 0.0000 0.7322; 0.5000 0.0000 0.2360", "O": "0.0000 0.5000 0.4940; 0.0000 0.5000 0.0103; 0.3184 0.3001 0.7538; 0.5000 0.0000 0.5037; 0.2248 0.2245 0.2533; 0.5000 0.0000 0.0105; 0.1999 0.8184 0.7538; 0.2755 0.7248 0.2533; 0.8001 0.1816 0.7538; 0.6816 0.6999 0.7538; 0.7245 0.2752 0.2533; 0.7752 0.7755 0.2533"}}, "notes_on_the_results": {"doubts": ["The dopants have one of several orientations to the film, the same at every strain. In the stress-free cell, PBEsol's permittivity is 52.5 normal to this plane, and 52.5 to 111 over the planes that are equivalent without dopants or distortions.", "In r²SCAN+rVV10, PBEsol and the LDA the cell is polar, so its permittivity may be a frozen ferroelectric's, and far from that at room temperature."]}, "run_times": ["a search with the learned potential PET-MAD, 2 runs (20 atoms): 42 to 127 s each on 16 vCPUs (AMD EPYC, Intel Xeon).", "PBEsol relaxation in VASP, 6 runs (20 atoms): 144 to 1,094 s each on 16 vCPUs (AMD EPYC, Intel Xeon).", "PBEsol forces on displaced atoms in VASP, 9 runs (20 atoms): 739 to 1,348 s each on 16 vCPUs (AMD EPYC).", "r²SCAN+rVV10 relaxation in VASP, 3 runs (20 atoms): 583 to 1,253 s each on 16 vCPUs (AMD EPYC, Intel Xeon).", "PBEsol permittivity and Born charges by perturbation theory in VASP, 3 runs (20 atoms): 566 to 924 s each on 16 vCPUs (AMD EPYC).", "r²SCAN+rVV10 forces on displaced atoms in VASP, 11 runs (20 atoms): 504 to 953 s each on 16 vCPUs (AMD EPYC).", "r²SCAN+rVV10 relaxation under constant forces in VASP, 2 runs (20 atoms): 602 to 1,095 s each on 16 vCPUs (AMD EPYC, Intel Xeon).", "r²SCAN+rVV10 levels on a fine mesh in VASP (20 atoms): 1,884 s on 16 vCPUs (AMD EPYC).", "PBEsol relaxation under constant forces in VASP, 2 runs (20 atoms): 122 to 253 s each on 16 vCPUs (AMD EPYC, Intel Xeon).", "PBEsol levels on a fine mesh in VASP, 3 runs (20 atoms): 140 to 244 s each on 16 vCPUs (AMD EPYC, Intel Xeon).", "LDA relaxation in VASP, 2 runs (20 atoms): 147 to 567 s each on 16 vCPUs (AMD EPYC, Intel Xeon).", "LDA forces on displaced atoms in VASP, 4 runs (20 atoms): 547 to 960 s each on 16 vCPUs (AMD EPYC).", "LDA permittivity and Born charges by perturbation theory in VASP (20 atoms): 588 s on 16 vCPUs (AMD EPYC).", "LDA relaxation under constant forces in VASP, 2 runs (20 atoms): 229 to 369 s each on 16 vCPUs (AMD EPYC).", "LDA levels on a fine mesh in VASP (20 atoms): 257 s on 16 vCPUs (AMD EPYC).", "HSE06 single point in VASP, 2 runs (20 atoms): 494 s each on 32 vCPUs (AMD EPYC).", "dielectric-dependent hybrid single point in VASP (20 atoms): 503 s on 32 vCPUs (AMD EPYC)."]}